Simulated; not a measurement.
{"material": "amorphous Ta₅₂Ge₄₈ oxide", "nominal_atomic_percent": {"Ge": 14.72, "O": 69.33, "Ta": 15.95}, "how_its_cells_were_made": "The learned potential PET-MAD-S 1.6 cooled 6 melts of about 100 atoms (starting temperature 4000 to 4300 K) at 88 to 94 K/ps, with its pressure corrected to DFT's, to 45% of their starting temperature, and then to 300 K in a few ps. VASP, in r²SCAN+rVV10 without spin, then relaxed each glass's atoms and volume at 0 K. Springs kept the hot anions from pairing. So fast a quench leaves more disorder than a real glass has, and the composition may really crystallise or unmix.", "cell": "Number 3 of 6. One cell's values scatter about the glass's.", "atoms_in_the_cell": {"Ge": 15, "O": 70, "Ta": 16}, "structure": {"method": "A learned potential's quench, last relaxed in r²SCAN+rVV10 by our DFT code.", "cubic_cell_side_angstrom": 11.196, "positions_angstrom": {"Ge": [[1.14, 1.84, 1.25], [4.08, 3.01, 7.12], [4.99, 10.97, 3.91], [6.42, 2.37, 2.8], [3.42, 8.99, 5.89], [3.76, 10.14, 8.66], [10.3, 9.12, 9.02], [9.25, 7.71, 6.44], [7.59, 8.81, 1.63], [10.29, 6.13, 3.72], [2.38, 1.92, 9.6], [2.43, 4.04, 2.7], [2.53, 10.45, 2.05], [6.16, 0.86, 8.03], [1.08, 10.61, 10.26]], "O": [[8.79, 0.52, 4.94], [5.55, 6.53, 0.92], [7.92, 2.98, 5.84], [6.41, 9.94, 4.13], [9.98, 6.54, 5.39], [1.59, 9.31, 3.0], [8.16, 2.21, 2.75], [3.8, 2.84, 8.86], [2.95, 5.7, 2.25], [10.4, 0.23, 7.14], [3.44, 8.77, 7.67], [6.53, 3.61, 10.07], [5.14, 6.49, 3.58], [1.08, 8.97, 9.36], [4.74, 11.13, 7.63], [4.73, 4.48, 6.44], [0.95, 1.25, 10.8], [3.78, 10.54, 5.07], [7.31, 4.71, 8.02], [10.74, 2.02, 1.95], [6.09, 9.26, 0.93], [3.31, 7.18, 10.27], [7.57, 0.31, 7.22], [8.49, 5.76, 10.45], [8.51, 10.16, 2.32], [10.54, 2.69, 6.21], [2.31, 0.12, 9.01], [7.02, 5.9, 5.45], [10.3, 4.92, 1.03], [4.63, 4.07, 0.57], [5.93, 1.74, 1.25], [1.66, 9.57, 6.11], [6.13, 7.65, 9.81], [8.82, 3.13, 0.12], [1.24, 5.14, 10.15], [5.11, 8.24, 5.78], [1.16, 2.79, 8.75], [6.02, 1.07, 9.74], [6.47, 4.14, 2.76], [8.5, 9.21, 9.13], [9.68, 4.51, 3.48], [10.26, 7.46, 9.81], [8.48, 8.0, 0.35], [10.01, 4.57, 8.65], [5.75, 2.36, 7.11], [1.24, 3.58, 3.9], [8.69, 2.35, 8.49], [0.69, 7.24, 0.56], [2.9, 7.72, 4.7], [1.37, 4.33, 6.62], [0.81, 0.85, 5.04], [4.03, 3.63, 3.17], [1.95, 10.04, 0.45], [5.67, 1.41, 4.05], [4.29, 9.7, 10.22], [8.01, 8.59, 5.53], [10.55, 10.61, 9.94], [7.41, 7.83, 3.06], [10.24, 9.49, 4.54], [9.75, 7.15, 2.38], [3.52, 8.17, 1.63], [1.93, 0.86, 2.42], [10.41, 8.82, 7.21], [4.23, 10.71, 2.35], [1.1, 6.52, 8.13], [1.76, 3.45, 1.2], [3.43, 1.7, 11.0], [2.87, 2.16, 6.23], [8.35, 6.96, 7.72], [0.8, 6.41, 3.49]], "Ta": [[4.99, 5.16, 2.1], [8.34, 3.89, 9.64], [7.92, 7.46, 9.52], [9.02, 1.59, 6.78], [6.31, 7.47, 4.63], [6.7, 4.28, 6.41], [2.26, 7.52, 3.0], [9.45, 3.32, 1.94], [10.05, 6.67, 0.55], [8.41, 10.1, 4.22], [5.22, 2.46, 10.88], [0.62, 4.65, 8.4], [1.13, 2.75, 5.58], [1.51, 7.05, 9.93], [4.76, 8.11, 0.09], [0.13, 10.47, 5.76]]}}, "density": {"method": "The volume that VASP's r²SCAN+rVV10 gave after the learned potential's quench.", "known_error": "It was 4% from the measured density (root mean square) in 45 oxide glasses and dense films.", "g_per_cm3": 6.04}, "thermal_conductivity": {"method": "Calculated by the harmonic theory of Allen and Feldman, in r²SCAN+rVV10 without spin, by our plane-wave PAW DFT code. That relaxed the cell's atoms again at its volume, to 0.003 eV/Å, and found its force constants by perturbation theory, at 500 eV and Γ. They were interpolated to 4×4×4 wavevectors, with the long-ranged forces of the Born charges. A mode's diffusivity sums its couplings to the others by the heat flux, and we gave that sum's delta function a Gaussian's standard deviation of 1.1 meV, which is four spacings of the lower half of the modes. The modes have Bose–Einstein statistics, and the structure is frozen at every temperature. Anharmonicity, the long free paths of sound waves, any electrons' heat and a film's interfaces are left out.", "known_error": "It usually reads low, and it failed its check on films. For about 55 bulk oxide glasses at room temperature, it gave a median 0.8 of the measured value, and 0.65 to 1.1 for eight in ten. About a quarter of those were measured as diffusivities, which we multiplied by our own heat capacities. For 19 oxide and nitride films the median was 0.8 too, but that range was 0.5 to 1.6, and it predicted the changes between one laboratory's films no better than assuming none. In–Zn and In–Ga–Zn oxides read 0.45 to 0.75, and no oxide of Hf or Zr could be checked. Other temperatures are nearly unchecked, and the cold values can be much lower still, as Si₃N₄'s was at 100 K.", "at_300_k_w_per_m_k": 0.563, "along_x_y_and_z_at_300_k_w_per_m_k": [0.59, 0.565, 0.534], "by_temperature_w_per_m_k": {"100 K": 0.313, "150 K": 0.409, "200 K": 0.475, "250 K": 0.525, "300 K": 0.563, "400 K": 0.614, "500 K": 0.646, "600 K": 0.665}}, "dielectric_response": {"method": "Perturbation theory in r²SCAN+rVV10 by our DFT code, on a shifted 2×2×2 mesh, with the ions' part from the harmonic modes at Γ. One soft mode can dominate that part in a cell.", "known_error": "These weren't themselves checked against measurements. In 356 oxide cells both constants were a median 2% above those of a method in VASP, whose static constant erred by about 25% against measured oxides. That one was 1.6 to 1.8 times too high for five of nine films with much La or Zr, and only 0.4 to 0.6 of the four highest measured constants, those of Nb₂O₅, SrTa₂O₆, LaLuO₃ and a bismuth borate.", "electronic_dielectric_constant": 3.63, "static_dielectric_constant": 13.3, "mean_born_charges_e": {"Ge": 3.77, "O": -2.13, "Ta": 5.78}}, "run_times": ["r²SCAN+rVV10 relaxation, perturbation theory with a field and Allen–Feldman sums in our DFT code (101 atoms): 701 s on 16 vCPUs (AMD EPYC)."]}